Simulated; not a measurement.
{"formula": "HoAgSe2", "space_group": "P2_12_12_1", "property": "band gap", "method": {"name": "HSE06, without phonons or spin–orbit coupling", "program": "our DFT code", "known_error": "In our tests on 80 compounds of Cu or Ag, HSE06 missed the measured gap by 0.35 eV on average, and was usually too narrow."}, "notes": ["Real 4f levels can lie within the gap, and absorb light below it.", "The remaining notes are on the crystal's structure and ground state.", "A real form can lie above another if it is made at high pressure or temperature. DFT can also misrank two forms, as r²SCAN puts rutile above anatase, and hcp Co above bcc.", "Ho is calculated as trivalent, with its 4f electrons held in the core, so their moment and levels are left out. Its PAW file is pslibrary's, regenerated with an added f projector that was set by agreement with VASP."], "structure": {"cell": {"a": 4.21, "b": 6.806, "c": 13.708}, "sites": [["Ag", "4a", 0.0084, 0.2068, 0.1254], ["Ho", "4a", 0.2267, 0.7071, 0.1279], ["Se", "4a", 0.2272, 0.5879, 0.774], ["Se", "4a", 0.2324, 0.9886, 0.9735]], "relaxed_in": "r²SCAN", "starting_structure": "a calculated one from the Materials Project"}, "values": {"band_gap_eV": 2.02, "gap_type": "direct", "valence_top_at": "Γ", "conduction_bottom_at": "Γ", "least_direct_gap_eV": 2.02}, "ground_state": {"method": "r²SCAN", "program": "our DFT code", "energy_above_hull_meV_per_atom": 8, "band_gap_eV": 1.58, "magnetic_order_without_4f_moments": "none"}, "notes_on_the_results": {"notes": ["The remaining notes are on the crystal's structure and ground state.", "The crystal lies 8 meV per atom above another structure of this formula, one built by analogy with a form of HoAgTe₂, in space group P-42_1m."]}, "run_times": {"this_property": ["Our DFT code, HSE06 single point with band energies (16 atoms, 24 k-points, bands at 5 k-points): 4.3 min on 16 vCPUs (AMD EPYC)."]}}